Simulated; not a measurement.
{"formula": "Ti6AuZn5", "space_group": "Cmmm", "property": "electric field gradients and quadrupole couplings", "method": {"name": "r²SCAN", "program": "dft", "known_error": "These runs use the DFT code's usual PAW data, as the ground state did."}, "notes": ["The gradients are for atoms at rest. Vzz is the tensor's principal value of largest size. A coupling is the size of eQVzz/h, for the isotope's tabulated quadrupole moment Q (Stone, IAEA, INDC(NDS)-0833, 2021). A site's number counts its element's sites in the structure's order.", "Spin–orbit coupling is left out, which can move the gradients at and beside Au. In our tests it moved some heavy elements' by next to nothing, and Bi's in Bi₂Se₃ by over half.", "The gradients are those of the magnetic state, whose order, uneven filling of the orbitals or slight distortion can give a site a gradient or an asymmetry that the structure's symmetry forbids. Where it makes a site's atoms differ, the largest is given. An NQR line leaves out the hyperfine field of that order, which would split it.", "The remaining notes are on the crystal's structure and ground state.", "r²SCAN can give a metal moments that are too large, or that the real one lacks, and can choose the wrong order."], "caution": "Some of these results are doubtful; see the notes after them.", "values": {"sites": {"Ti1": {"Vzz_1e21_V_per_m2": 1.78, "asymmetry": 0.85, "isotope": "49Ti", "quadrupole_coupling_size_MHz": 10.6, "highest_NQR_line_MHz": 2.1}, "Ti2": {"Vzz_1e21_V_per_m2": 2.04, "asymmetry": 0.4, "isotope": "49Ti", "quadrupole_coupling_size_MHz": 12.2, "highest_NQR_line_MHz": 2.57}, "Au": {"Vzz_1e21_V_per_m2": -18.8, "asymmetry": 0.25, "Vzz_axis": "along c", "isotope": "197Au", "quadrupole_coupling_size_MHz": 249, "highest_NQR_line_MHz": 126}, "Zn1": {"Vzz_1e21_V_per_m2": -5.44, "asymmetry": 0.05, "isotope": "67Zn", "quadrupole_coupling_size_MHz": 16.0, "highest_NQR_line_MHz": 4.81}, "Zn2": {"Vzz_1e21_V_per_m2": -4.92, "asymmetry": 0.03, "isotope": "67Zn", "quadrupole_coupling_size_MHz": 14.5, "highest_NQR_line_MHz": 4.35}, "Zn3": {"Vzz_1e21_V_per_m2": -4.56, "asymmetry": 0.02, "isotope": "67Zn", "quadrupole_coupling_size_MHz": 13.5, "highest_NQR_line_MHz": 4.04}}}, "structure": {"cell": {"a": 3.979, "b": 11.967, "c": 7.869}, "sites": [["Ti", "4k", 0, 0, 0.2541], ["Ti", "8n", 0, 0.3324, 0.2534], ["Au", "2b", 0.5, 0, 0], ["Zn", "2c", 0.5, 0, 0.5], ["Zn", "4i", 0, 0.1662, 0], ["Zn", "4j", 0, 0.1666, 0.5]], "relaxed_in": "r²SCAN", "starting_structure": "a calculated one from the Alexandria database"}, "ground_state": {"method": "r²SCAN", "program": "dft", "energy_above_hull_meV_per_atom": 18, "magnetic_order": "antiferromagnetic"}, "notes_on_the_results": {"notes": ["By Löwdin's projections in the DFT code, Au's d orbitals hold 9.56 electrons, and dxy + dx²−y² − (dxz + dyz)/2 − dz² is +0.04, with z along the axis of Vzz. These counts move charge from anions to cations, so they compare only between sites with like neighbours, and to about 0.03 electron. A positive imbalance makes Vzz more positive, but uneven p orbitals, which aren't counted, often outweigh it.", "The gradient at Au is less sure than the known error says. Those of linear gold(I) were 11 to 38% too small, and those of square-planar gold(III) up to 1.9 mm/s off, most of all where the measured one is near zero.", "At Ti1, Ti2, Zn1, Zn2 and Zn3, a coarser mesh of k-points may change the gradient by up to a quarter, or by 0.04 × 10²¹ V/m² where it is small.", "Where the asymmetry is near 1, Vzz's sign and axis say little.", "The remaining notes are on the crystal's structure and ground state.", "The crystal's relaxation moved far from the starting structure."]}, "run_times": {"this_property": ["r²SCAN single point with electric field gradients (24 atoms, 576 k-points, spin-polarised): 2.6 min on 16 vCPUs (AMD EPYC).", "r²SCAN single point with electric field gradients on a coarser k-mesh as a check (24 atoms, 324 k-points, spin-polarised): 2.2 min on 16 vCPUs (Intel Xeon).", "r²SCAN single point (24 atoms, 288 k-points, spin-polarised): 86 s on 16 vCPUs (Intel Xeon).", "Together these used 99 vCPU-minutes."]}}